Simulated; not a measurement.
{"formula": "Sr(NO3)2", "space_group": "Pa-3", "property": "relaxed structure and ground state", "method": {"name": "BEEF-vdW", "program": "VASP 6.6.1", "in_general": "The crystal is relaxed with density functional theory in VASP, a plane-wave PAW code, using BEEF-vdW, a nonlocal van der Waals functional that was trained on molecules, solids and surfaces, with spin. DFT starts from a learned potential's guess (PET-MAD or PET-OMat) where that lies near the starting structure, and from the starting structure too where the guess goes far. A few collinear magnetic orders are tried wherever a moment survives, and the relaxation keeps the starting symmetry unless such an order lowers it. All this is at 0 K, for perfectly ordered crystals, without zero-point energy, spin–orbit coupling or a Hubbard U. VASP gives the energies, forces and stresses, and our own optimiser moves the atoms and the cell, with the stress corrected for the finite cutoff."}, "structure": {"cell": {"a": 7.981}, "sites": [["Sr", "4a", 0, 0, 0], ["N", "8c", 0.3452, 0.3452, 0.3452], ["O", "24d", 0.0261, 0.7265, 0.7878]], "relaxed_in": "BEEF-vdW", "starting_structure": "a measured one from the Crystallography Open Database", "before_relaxation": {"space_group": "Pa-3", "cell": {"a": 7.781}, "sites": [["Sr", "4a", 0, 0, 0], ["N", "8c", 0.3451, 0.3451, 0.3451], ["O", "24d", 0.0246, 0.7262, 0.785]]}}, "values": {"volume_Å3_per_atom": 14.12, "density_g_per_cm3": 2.77, "formation_energy_eV_per_atom": -1.095, "band_gap_eV": 3.82, "least_direct_gap_eV": 3.82, "magnetic_order": "none"}, "measured": ["Measured at an unlisted temperature: a = 7.781 Å (Nowotny and Heger, Acta Crystallographica C, 1983; COD 9011344). The relaxed volume is 7.9% larger. In the measured cell, the relaxed fractional coordinates put every atom within 0.03 Å of its measured place."], "notes_on_the_results": {"notes": ["Relaxed Sr(NO₃)₂: space group Pa-3, 36 atoms in the primitive cell, 14.12 Å³ per atom, 2.77 g/cm³", "Neighbours: Sr has 12 O (6 at 2.77 and 6 at 2.93 Å) [distorted SrO₁₂ cuboctahedron]. N has 3 O at 1.26 Å. O has 1 N at 1.26 Å and 2 Sr at 2.77 and 2.93 Å. The shortest Sr–N distance is 3.26 Å.", "Formation energy: −1.095 eV per atom, from fcc Sr (space group Fm-3m), N₂ molecules and O₂ molecules.", "Magnetism: no moments survive from a start with parallel spins.", "Band gap (BEEF-vdW): 3.82 eV, direct, at Γ."]}, "run_times": {"this_calculation": ["The learned potential PET-MAD, first guess at the structure, which DFT may not use (36 atoms): 12 s on 4 vCPUs (Intel Xeon).", "VASP, BEEF-vdW single point, 2 runs (36 atoms): 1.8 min (3×3×3 k-mesh, spin-polarised, light settings) and 3.2 min (54 k-points) on 32 vCPUs (AMD EPYC).", "The learned potential PET-OMat, finite-difference Hessian to precondition DFT's relaxation (36 atoms): 15 s on 4 vCPUs (AMD EPYC).", "VASP, BEEF-vdW relaxation (36 atoms, 3×3×3 k-mesh, 3 steps): 4.3 min on 32 vCPUs (AMD EPYC).", "VASP, BEEF-vdW single point with band energies (36 atoms, 3×3×3 k-mesh, bands at 24 k-points): 4.0 min on 32 vCPUs (Intel Xeon).", "Together these used 7.2 vCPU-hours."]}}